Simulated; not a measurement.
{"formula": "C15H12AgF3N4O3S", "space_group": "P-1", "property": "effective masses", "method": {"name": "r²SCAN+rVV10 without spin–orbit coupling or phonons, as the bare bands' conductivity masses, averaged over each edge's carriers at 300 K", "program": "The DFT code and BoltzTraP2 26.3.1"}, "notes": ["A carrier's mass is the harmonic mean over directions.", "The distance to the next band is the least at one k-point, among the states within 0.1 eV of the edge.", "Values are capped at 50 mₑ. A heavier mass is only rough, and the interpolation's noise can make it far too light.", "Coordinates of k are in the reciprocal axes of the conventional cell.", "The remaining notes are on the crystal's structure and ground state.", "r²SCAN+rVV10 puts Cu's and Ag's filled d levels too high, so such a compound's gap is typically 0.6 to 1.1 eV too narrow, and can close."], "caution": "Some of these results are doubtful; see the notes after them.", "values": {"electron_mass_mₑ": 5.6, "electron_masses_by_direction_mₑ": {"at 19° from [111]": 2.7, "at 16° from [10−1]": 8.2, "at 18° from [1−11]": 20}, "electron_density_of_states_mass_mₑ": 5.3, "effective_density_of_conduction_states_at_300_K_per_cm3": 3.1e+20, "conduction_bottom_at": "zone-boundary point k = (0.5, 0, −0.5)", "distance_to_the_next_conduction_band_eV": 0.04, "hole_mass_mₑ": 9.1, "hole_masses_by_direction_mₑ": {"at 13° from the normal to the ab plane": 3.3, "at 14° from b": "over 50", "at 20° from a": "over 50"}, "hole_density_of_states_mass_mₑ": 12, "effective_density_of_valence_states_at_300_K_per_cm3": 1e+21, "valence_top_at": "zone-boundary point k = (0.5, 0, 0)", "distance_to_the_next_valence_band_eV": 0.0}, "structure": {"cell": {"a": 9.538, "b": 9.635, "c": 10.759, "alpha": 110.38, "beta": 110.33, "gamma": 91.51}, "sites": [["Ag", "2i", 0.145, 0.2696, 0.0117], ["C", "2i", 0.084, 0.942, 0.3105], ["C", "2i", 0.1065, 0.1838, 0.4995], ["C", "2i", 0.1471, 0.0406, 0.4555], ["C", "2i", 0.1656, 0.2769, 0.6427], ["C", "2i", 0.2206, 0.555, 0.4035], ["C", "2i", 0.2478, 0.9938, 0.558], ["C", "2i", 0.2544, 0.8916, 0.9874], ["C", "2i", 0.2389, 0.5855, 0.2912], ["C", "2i", 0.2666, 0.2309, 0.746], ["C", "2i", 0.3071, 0.0878, 0.7006], ["C", "2i", 0.3376, 0.6032, 0.5361], ["C", "2i", 0.3755, 0.6685, 0.3153], ["C", "2i", 0.4027, 0.2735, 0.3075], ["C", "2i", 0.4748, 0.6845, 0.5594], ["C", "2i", 0.4924, 0.7176, 0.4479], ["O", "2i", 0.1361, 0.6779, 0.7316], ["O", "2i", 0.1906, 0.6083, 0.9393], ["O", "2i", 0.3992, 0.6845, 0.8833], ["N", "2i", 0.0324, 0.8596, 0.1917], ["N", "2i", 0.1264, 0.5276, 0.155], ["N", "2i", 0.3009, 0.2409, 0.1995], ["N", "2i", 0.3191, 0.3206, 0.8896], ["H", "2i", 0.0282, 0.2202, 0.4209], ["H", "2i", 0.0199, 0.5036, 0.1505], ["H", "2i", 0.1152, 0.49, 0.3844], ["H", "2i", 0.1315, 0.5851, 0.0931], ["H", "2i", 0.1333, 0.3869, 0.6759], ["H", "2i", 0.278, 0.8831, 0.5243], ["H", "2i", 0.3249, 0.5789, 0.6227], ["H", "2i", 0.3089, 0.4304, 0.9133], ["H", "2i", 0.3843, 0.0506, 0.7788], ["H", "2i", 0.3884, 0.6932, 0.2285], ["H", "2i", 0.402, 0.2191, 0.5336], ["H", "2i", 0.4169, 0.303, 0.9555], ["S", "2i", 0.2438, 0.6954, 0.8715], ["F", "2i", 0.1159, 0.9247, 0.97], ["F", "2i", 0.3295, 0.9126, 0.1249], ["F", "2i", 0.3282, 0.9849, 0.9547]], "relaxed_in": "r²SCAN+rVV10", "starting_structure": "a measured one from the Crystallography Open Database"}, "ground_state": {"method": "r²SCAN+rVV10", "program": "dft", "energy_above_hull_meV_per_atom": 295, "magnetic_order": "none"}, "notes_on_the_results": {"notes": ["Holes, whose edge lies at the zone-boundary point k = (0.5, 0, 0): 3.28 mₑ at 13° from the normal to the ab plane, 63 at 14° from b and 97 at 20° from a, with a harmonic mean of 9.05. Their density-of-states mass, with all bands and valleys, is 12.0 mₑ. At the edge's own wavevector, the next band lies 0.09 eV lower. Among the states within 0.1 eV of the edge, that vertical distance falls to zero.", "The remaining notes are on the crystal's structure and ground state.", "The crystal's relaxation moved far from the starting structure.", "Its volume ends 9% smaller than in the measured structure from which it began. The calculation leaves out thermal and zero-point expansion."], "on_the_method": {"known_error": "We have no test on bands as narrow as its electrons' and holes', whose masses depend strongly on the functional, and whose real carriers often hop as small polarons."}}, "run_times": {"this_property": ["r²SCAN+rVV10 single point with band energies, 6 runs (78 atoms, 18 k-points): from 11 s (bands at 1 k-point) to 4.0 min (bands at 320 k-points) on 16 vCPUs, summing to 11 min.", "BoltzTraP2, band interpolation and Boltzmann transport (78 atoms, 8 bands, 557 irreducible k-points): 5 s on 4 vCPUs (Intel Xeon).", "Together these used 3.0 vCPU-hours."]}}